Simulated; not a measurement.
{"material": "amorphous Al₅₃La₄₇ oxide", "nominal_atomic_percent": {"Al": 21.2, "La": 18.8, "O": 60.0}, "how_its_cells_were_made": "The learned potential PET-MAD-S 1.6 cooled 6 melts of about 100 atoms (starting temperature 3400 to 3900 K) at 75 to 85 K/ps, with its pressure corrected to DFT's, to 45% of their starting temperature, and then to 300 K in a few ps. VASP, in r²SCAN+rVV10 without spin, then relaxed each glass's atoms and volume at 0 K. Springs kept the hot anions from pairing. So fast a quench leaves more disorder than a real glass has, and the composition may really crystallise or unmix.", "cell": "Number 3 of 6. One cell's values scatter about the glass's.", "atoms_in_the_cell": {"Al": 21, "La": 19, "O": 60}, "structure": {"method": "A learned potential's quench, last relaxed in r²SCAN+rVV10 by our DFT code.", "cubic_cell_side_angstrom": 11.35, "positions_angstrom": {"Al": [[10.97, 1.82, 10.4], [8.89, 6.92, 2.44], [6.12, 3.03, 1.79], [2.56, 9.3, 8.55], [7.8, 10.25, 10.46], [11.28, 0.23, 4.39], [1.98, 10.44, 2.86], [10.61, 8.85, 3.98], [6.38, 1.09, 4.15], [5.8, 5.58, 9.01], [4.0, 4.05, 10.85], [5.76, 1.29, 11.21], [8.76, 1.06, 8.63], [1.21, 3.72, 10.13], [10.12, 7.64, 6.78], [2.5, 8.03, 3.87], [3.29, 5.43, 2.23], [11.27, 10.62, 7.39], [6.73, 7.33, 0.11], [6.55, 5.38, 3.33], [0.86, 6.79, 9.27]], "La": [[5.66, 9.36, 8.41], [5.53, 2.63, 7.6], [9.07, 3.43, 4.1], [9.0, 4.07, 0.52], [3.05, 5.86, 7.23], [6.7, 6.61, 6.12], [0.52, 5.55, 4.45], [8.58, 0.32, 2.0], [8.16, 10.83, 6.11], [9.26, 7.31, 9.77], [4.98, 10.16, 1.79], [9.07, 4.26, 7.81], [0.79, 2.41, 6.63], [0.87, 2.18, 2.05], [11.3, 9.59, 0.69], [3.47, 11.16, 5.59], [3.12, 7.74, 0.05], [3.74, 3.39, 4.61], [2.81, 0.58, 10.34]], "O": [[0.51, 0.63, 11.3], [0.81, 11.21, 5.92], [5.29, 7.01, 8.09], [4.8, 5.19, 3.11], [0.25, 11.2, 2.63], [6.53, 5.91, 10.51], [5.7, 0.81, 5.74], [6.8, 9.09, 6.46], [4.42, 4.5, 9.19], [0.21, 7.64, 10.67], [8.35, 6.91, 0.74], [1.5, 5.19, 9.32], [10.44, 7.5, 5.08], [11.25, 1.98, 4.38], [10.08, 9.34, 7.18], [5.17, 1.32, 9.51], [7.25, 4.31, 2.14], [2.62, 2.97, 10.83], [7.25, 8.57, 10.2], [3.15, 1.91, 6.56], [3.61, 9.54, 7.2], [5.21, 3.14, 0.32], [9.86, 5.42, 2.72], [7.2, 4.69, 4.85], [6.57, 10.97, 0.07], [4.67, 4.67, 6.22], [2.58, 7.03, 2.42], [0.6, 2.44, 9.04], [7.37, 6.93, 3.38], [10.18, 0.63, 7.64], [2.51, 0.67, 3.51], [8.11, 1.34, 4.32], [11.33, 3.36, 0.0], [5.3, 8.02, 0.79], [8.67, 6.78, 7.35], [3.49, 5.43, 0.48], [9.8, 2.32, 2.0], [1.85, 4.31, 5.86], [9.88, 8.41, 2.47], [4.27, 0.68, 0.69], [2.36, 7.62, 8.95], [6.57, 10.97, 3.2], [2.32, 6.99, 5.23], [5.52, 2.33, 3.27], [6.86, 4.72, 7.92], [2.33, 9.85, 1.19], [7.88, 2.09, 7.54], [10.41, 4.21, 5.9], [9.28, 10.27, 11.33], [3.64, 9.7, 9.91], [9.27, 1.93, 10.06], [11.2, 6.88, 7.89], [9.55, 5.14, 9.86], [2.16, 4.22, 2.91], [1.0, 9.02, 3.65], [1.18, 10.36, 8.6], [7.83, 10.91, 8.83], [7.19, 1.89, 0.94], [3.46, 9.51, 3.69], [9.92, 10.42, 4.48]]}}, "density": {"method": "The volume that VASP's r²SCAN+rVV10 gave after the learned potential's quench.", "known_error": "It was 4% from the measured density (root mean square) in 45 oxide glasses and dense films.", "g_per_cm3": 4.73}, "thermal_conductivity": {"method": "Calculated by the harmonic theory of Allen and Feldman, in r²SCAN+rVV10 without spin, by our plane-wave PAW DFT code. That relaxed the cell's atoms again at its volume, to 0.003 eV/Å, and found its force constants by perturbation theory, at 500 eV and Γ. They were interpolated to 4×4×4 wavevectors, with the long-ranged forces of the Born charges. A mode's diffusivity sums its couplings to the others by the heat flux, and we gave that sum's delta function a Gaussian's standard deviation of 1.1 meV, which is four spacings of the lower half of the modes. The modes have Bose–Einstein statistics, and the structure is frozen at every temperature. Anharmonicity, the long free paths of sound waves, any electrons' heat and a film's interfaces are left out.", "known_error": "It usually reads low, and it failed its check on films. For about 55 bulk oxide glasses at room temperature, it gave a median 0.8 of the measured value, and 0.65 to 1.1 for eight in ten. About a quarter of those were measured as diffusivities, which we multiplied by our own heat capacities. For 19 oxide and nitride films the median was 0.8 too, but that range was 0.5 to 1.6, and it predicted the changes between one laboratory's films no better than assuming none. In–Zn and In–Ga–Zn oxides read 0.45 to 0.75, and no oxide of Hf or Zr could be checked. Other temperatures are nearly unchecked, and the cold values can be much lower still, as Si₃N₄'s was at 100 K.", "at_300_k_w_per_m_k": 0.742, "along_x_y_and_z_at_300_k_w_per_m_k": [0.742, 0.77, 0.715], "by_temperature_w_per_m_k": {"100 K": 0.381, "150 K": 0.522, "200 K": 0.622, "250 K": 0.693, "300 K": 0.742, "400 K": 0.804, "500 K": 0.839, "600 K": 0.86}}, "dielectric_response": {"method": "Perturbation theory in r²SCAN+rVV10 by our DFT code, on a shifted 2×2×2 mesh, with the ions' part from the harmonic modes at Γ. One soft mode can dominate that part in a cell.", "known_error": "These weren't themselves checked against measurements. In 356 oxide cells both constants were a median 2% above those of a method in VASP, whose static constant erred by about 25% against measured oxides. That one was 1.6 to 1.8 times too high for five of nine films with much La or Zr, and only 0.4 to 0.6 of the four highest measured constants, those of Nb₂O₅, SrTa₂O₆, LaLuO₃ and a bismuth borate.", "electronic_dielectric_constant": 3.43, "static_dielectric_constant": 15.5, "mean_born_charges_e": {"Al": 2.62, "La": 3.95, "O": -2.17}}, "run_times": ["r²SCAN+rVV10 relaxation, perturbation theory with a field and Allen–Feldman sums in our DFT code (100 atoms): 500 s on 16 vCPUs (AMD EPYC)."]}